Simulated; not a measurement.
{"material": "Y(0001) on Ta-ended Ta₂B(001) (CuAl₂ structure)", "family": "metal films on borides", "design": {"metal": "Y(0001)", "substrate": "Ta2B(001):Ta"}, "interface": "Y(0001) on Ta-ended Ta₂B(001) (CuAl₂ structure)", "metal_structure": "hcp", "model": "A clean film on a clean face, at 0 K. It is strained to a common cell with at least six of its atoms to a layer, and never to a smaller one or a multiple of that, even where the two lattices match, so it usually meets the face at many different sites. The work of adhesion is the work to part them, or twice the metal's surface energy if that is less. The contact angle follows from it by the Young–Dupré equation.", "method": "r²SCAN+rVV10 with PAW at 450 eV, in the DFT code. The learned potential PET-MAD searched for the face's reconstruction and the film's placing, and DFT relaxed the lowest that it found, with the ceramic's lower half held and the film's outer layers rigid. There is no dipole correction. Each material's crystal and surface energy, and an insulator's band edges, were calculated once beforehand, and aren't among this design's timed runs.", "check_against_measurements": {"summary": "The work of adhesion was compared with published wetting, mostly read at second hand (Samsonov 1973, Passerone 2006 and 2007, and others). Nearly all is of liquid drops, whose works were divided by 0.78, the median ratio of the liquids' measured tensions to the calculated surface energies. On 18 pairs, changes were 1.21 J/m² off, against 1.36 for predicting none. All 18 were calculated to wet fully, though 13 were measured at over 90°, perhaps on oxidised faces. Each value is then twice the metal's surface energy, whatever the substrate. With one disputed pair, Cu on TiB₂, the method is no better than predicting no change. The height is unchecked. Those pairs are all on TiB₂, ZrB₂ and HfB₂, so the other borides are unchecked, as are films of Sb, Bi and compounds.", "properties": {"work of adhesion": {"bar": "missed, with an error in a change of 1.21 J/m² where at most 0.45 was allowed, and 55% of signs right where 80% were needed", "least_change_taken_as_resolved": "1.3 J/m²"}}}, "warnings": ["This face's ending names its highest atoms, or an ionic crystal's highest cation, which needn't make up its whole outer plane.", "To fit the cell, the film is strained by over 7% in one direction, far more than a thick film would hold. The work to part is that strained film's, while the metal's surface energy, which sets the contact angle and caps the work of adhesion, is the unstrained one."], "work_of_adhesion_J_per_m2": 2.42, "work_to_part_J_per_m2": 3.04, "work_to_part_before_sides_relax_J_per_m2": 3.27, "work_to_part_by_PET_MAD_J_per_m2": 2.79, "contact_angle_degrees": 0, "metal_surface_energy_J_per_m2": 1.21, "ceramic_surface_energy_mean_of_both_faces_J_per_m2": 3.34, "first_layer_above_highest_ceramic_atom_angstrom": 2.77, "first_layer_to_nearest_ceramic_atom": {"Y–Ta": {"least_angstrom": 3.1, "mean_angstrom": 3.15}, "Y–B": {"least_angstrom": 3.49, "mean_angstrom": 4.28}}, "in_the_top_angstrom_of_a_cell_of_the_bare_face": "4 Ta", "area_angstrom2": 66.7, "film_principal_strains": [0.0501, -0.0906], "angle_as_laid_between_film_shortest_in_plane_bond_and_face_shortest_repeat_degrees": 0.0, "k_mesh": [5, 2, 1], "crystals": ["Ta₂B is indexed in I4/mcm, with a = 5.775 Å, c = 4.853 Å, as DFT relaxed it. It started from the Crystallography Open Database's entry 1511330, which PET-MAD relaxed first."], "structure_relaxed_by_PET_MAD": {"cell_angstrom": [[5.775, 0.0, 0.0], [0.0, 11.55, 0.0], [0.0, 0.0, 30.438]], "elements": ["Ta", "Ta", "Ta", "Ta", "Ta", "Ta", "Ta", "Ta", "B", "B", "B", "B", "Ta", "Ta", "Ta", "Ta", "Ta", "Ta", "Ta", "Ta", "B", "B", "B", "B", "Ta", "Ta", "Ta", "Ta", "Ta", "Ta", "Ta", "Ta", "B", "B", "B", "B", "Ta", "Ta", "Ta", "Ta", "Ta", "Ta", "Ta", "Ta", "B", "B", "B", "B", "Y", "Y", "Y", "Y", "Y", "Y", "Y", "Y", "Y", "Y", "Y", "Y", "Y", "Y", "Y", "Y", "Y", "Y", "Y", "Y", "Y", "Y", "Y", "Y"], "positions_angstrom": [[4.66, 9.673, 13.483], [4.749, 3.697, 13.416], [1.025, 7.709, 13.492], [1.125, 2.001, 13.434], [1.815, 10.496, 13.475], [2.053, 4.814, 13.434], [3.896, 6.858, 13.446], [3.805, 0.984, 13.47], [2.865, 8.664, 12.14], [2.902, 2.889, 12.046], [-0.02, 11.575, 12.346], [0.02, 5.735, 12.472], [1.885, 6.718, 11.029], [1.899, 0.946, 11.017], [4.828, 7.661, 11.031], [4.834, 1.898, 11.01], [3.866, 10.591, 11.026], [3.897, 4.844, 11.026], [0.94, 9.651, 11.028], [0.945, 3.896, 11.021], [-0.004, -0.008, 9.764], [0.005, 5.78, 9.726], [2.883, 8.657, 9.928], [2.89, 2.894, 9.966], [4.812, 9.626, 8.572], [4.812, 3.85, 8.572], [0.963, 7.7, 8.572], [0.963, 1.925, 8.572], [1.925, 10.588, 8.572], [1.925, 4.812, 8.572], [3.85, 6.738, 8.572], [3.85, 0.963, 8.572], [2.888, 8.663, 7.351], [2.888, 2.888, 7.351], [5.775, 11.55, 7.35], [5.775, 5.775, 7.35], [1.92, 6.743, 6.147], [1.92, 0.968, 6.147], [4.807, 7.695, 6.148], [4.807, 1.92, 6.148], [3.855, 10.583, 6.148], [3.855, 4.808, 6.148], [0.967, 9.63, 6.148], [0.967, 3.854, 6.148], [5.775, 11.55, 5.5], [5.775, 5.774, 5.5], [2.887, 8.663, 5.5], [2.887, 2.888, 5.5], [5.715, 12.759, 16.142], [8.694, 11.014, 16.305], [5.776, 16.902, 15.893], [8.684, 14.732, 16.106], [5.783, 20.59, 16.269], [8.578, 18.762, 16.27], [6.44, 14.908, 19.08], [9.336, 12.974, 19.211], [6.428, 18.709, 19.185], [9.34, 16.809, 19.166], [6.45, 11.049, 19.175], [9.33, 20.66, 19.232], [5.662, 12.976, 22.096], [8.549, 11.05, 22.096], [5.662, 16.826, 22.096], [8.549, 14.9, 22.096], [5.662, 20.676, 22.096], [8.549, 18.751, 22.096], [6.624, 14.901, 24.938], [9.512, 12.976, 24.938], [6.624, 18.751, 24.938], [9.512, 16.826, 24.938], [6.624, 11.05, 24.938], [9.512, 20.676, 24.938]]}, "structure_relaxed_by_DFT": {"cell_angstrom": [[5.775, 0.0, 0.0], [0.0, 11.55, 0.0], [0.0, 0.0, 30.438]], "elements": ["Ta", "Ta", "Ta", "Ta", "Ta", "Ta", "Ta", "Ta", "B", "B", "B", "B", "Ta", "Ta", "Ta", "Ta", "Ta", "Ta", "Ta", "Ta", "B", "B", "B", "B", "Ta", "Ta", "Ta", "Ta", "Ta", "Ta", "Ta", "Ta", "B", "B", "B", "B", "Ta", "Ta", "Ta", "Ta", "Ta", "Ta", "Ta", "Ta", "B", "B", "B", "B", "Y", "Y", "Y", "Y", "Y", "Y", "Y", "Y", "Y", "Y", "Y", "Y", "Y", "Y", "Y", "Y", "Y", "Y", "Y", "Y", "Y", "Y", "Y", "Y"], "positions_angstrom": [[4.736, 9.644, 13.374], [4.741, 3.699, 13.376], [1.004, 7.755, 13.414], [1.088, 1.984, 13.364], [1.882, 10.531, 13.371], [2.055, 4.788, 13.384], [3.838, 6.848, 13.399], [3.819, 0.961, 13.405], [2.878, 8.664, 12.114], [2.894, 2.886, 12.048], [-0.004, 11.569, 12.291], [0.012, 5.753, 12.446], [1.891, 6.71, 11.002], [1.914, 0.937, 10.968], [4.837, 7.67, 10.988], [4.832, 1.908, 10.981], [3.865, 10.603, 10.978], [3.881, 4.848, 10.993], [0.941, 9.635, 10.978], [0.936, 3.879, 10.985], [-0.001, -0.001, 9.753], [0.002, 5.775, 9.721], [2.888, 8.652, 9.894], [2.887, 2.897, 9.931], [4.812, 9.626, 8.572], [4.812, 3.85, 8.572], [0.963, 7.7, 8.572], [0.963, 1.925, 8.572], [1.925, 10.588, 8.572], [1.925, 4.812, 8.572], [3.85, 6.738, 8.572], [3.85, 0.963, 8.572], [2.888, 8.663, 7.351], [2.888, 2.888, 7.351], [5.775, 11.55, 7.35], [5.775, 5.775, 7.35], [1.92, 6.743, 6.147], [1.92, 0.968, 6.147], [4.807, 7.695, 6.148], [4.807, 1.92, 6.148], [3.855, 10.583, 6.148], [3.855, 4.808, 6.148], [0.967, 9.63, 6.148], [0.967, 3.854, 6.148], [5.775, 11.55, 5.5], [5.775, 5.774, 5.5], [2.887, 8.663, 5.5], [2.887, 2.888, 5.5], [5.692, 12.919, 16.162], [8.671, 11.053, 16.285], [5.761, 16.902, 15.916], [8.641, 14.845, 16.179], [5.77, 20.614, 16.254], [8.606, 18.733, 16.315], [6.4, 14.894, 19.064], [9.295, 12.967, 19.194], [6.384, 18.673, 19.112], [9.309, 16.786, 19.156], [6.394, 11.047, 19.103], [9.275, 20.634, 19.184], [5.654, 12.942, 22.028], [8.542, 11.017, 22.028], [5.654, 16.792, 22.028], [8.542, 14.867, 22.028], [5.654, 20.642, 22.028], [8.542, 18.717, 22.028], [6.617, 14.867, 24.87], [9.504, 12.942, 24.87], [6.617, 18.717, 24.87], [9.504, 16.792, 24.87], [6.617, 11.017, 24.87], [9.504, 20.642, 24.87]]}, "work_of_adhesion_is_capped": "The calculated work to part is larger than the metal's own work of cohesion, so the work of adhesion is the latter. The work to part is the interface's, and a margin of under about 0.1 J/m² doesn't settle which would break first.", "run_times": ["search of a film's placings with PET-MAD (72 atoms): 64 s on 16 vCPUs (AMD EPYC).", "r²SCAN+rVV10 relaxation of a slab, 5 runs (24 to 72 atoms): 50 to 227 s each on 16 vCPUs (AMD EPYC)."]}